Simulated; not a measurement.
{"formula": "Ag2ScInS4", "space_group": "I-4", "property": "Bader charges", "method": {"name": "r²SCAN, with Bader's analysis of the density", "program": "our DFT code", "known_error": "In our tests on over 100 crystals, our DFT code's and VASP's mean charges of an element differed by 0.01 e in the median, and by about 0.3 e at most, in perchlorates, where our DFT code's match a calculation with all the electrons."}, "notes": ["A Bader charge is not an oxidation state: in a salt it's usually smaller, and in an alloy it also counts how the atoms share the space.", "Our own script averages the atoms' charges, and gives any maximum of the density on a bond between two like atoms of a non-metal or metalloid to those atoms.", "The remaining notes are on the crystal's structure and ground state.", "r²SCAN puts Cu's and Ag's filled d levels too high, so such a compound's gap is typically 0.6 to 1.1 eV too narrow, and can close."], "values": {"mean_charges_e": {"Ag": 0.44, "Sc": 1.84, "In": 1.36, "S": -1.02}, "mean_basin_volumes_Å3": {"Ag": 22.7, "Sc": 11.9, "In": 18.8, "S": 29.8}}, "structure": {"cell": {"a": 5.837, "c": 11.459}, "sites": [["Ag", "2a", 0, 0, 0], ["Ag", "2c", 0, 0.5, 0.25], ["Sc", "2b", 0, 0, 0.5], ["In", "2d", 0, 0.5, 0.75], ["S", "8g", 0.2352, 0.2489, 0.6241]], "relaxed_in": "r²SCAN", "starting_structure": "a calculated one from the Alexandria database"}, "ground_state": {"method": "r²SCAN", "program": "our DFT code", "energy_above_hull_meV_per_atom": 75, "magnetic_order": "none"}, "run_times": {"this_property": ["Our DFT code, r²SCAN single point with Bader charges (8 atoms, 200 k-points): 19 s on 4 vCPUs (AMD EPYC)."]}}